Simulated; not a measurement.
{"fragment": "Rh(Me-amd)", "formula": "RhC4H9N2", "abbreviations": {"Me-amd": "N,N'-dimethylacetamidinate, C4H9N2"}, "face": "Rh(111)", "about": "Part of a network of reactions for the thermal atomic layer deposition of Rh on itself. The slab was cut from the crystal at rev-vdW-DF2's lattice (a = 3.811 Å), and is 6.6 Å thick, with its lowest 50% of atoms held. In rev-vdW-DF2's tests of this slab with Cl, CO and an adatom, a finer k-mesh than the energies' moved an energy of adsorption by up to 0.01 eV (0.6%), a wider cell (where the site was the same) by 0.04 eV (2.1%), and more held layers by 0.06 eV (3.0%), where the percentages are of those energies' mean size. The clean slab has no moment in rev-vdW-DF2, but r²SCAN+rVV10 has a magnetic state that is 3 meV an atom lower, which isn't used.", "method": "Plane-wave PAW DFT. rev-vdW-DF2 made the structures and vibrations, from starts that learned potentials proposed, and r²SCAN+rVV10, optB88-vdW and RPBE are single points on those structures. optB88-vdW is close kin to rev-vdW-DF2, so their agreement shows little, and RPBE has no dispersion, so it binds large fragments too weakly. A star marks what is adsorbed. Each fragment is alone in its cell on a clean face, where a film that grows is crowded and rough. Energies are electronic, with no zero-point energy unless they say so. The slab is Rh64, with its lowest 32 atoms held, in a cell of 1.01 nm² by 25 Å, with a dipole correction. Its k-mesh is 2×2 shifted for structures and 3×3 shifted for energies, which are extrapolated from a Gaussian smearing of 0.2 eV. Each energy had a search for lower electronic states. rev-vdW-DF2's also tested for a magnet, and the other methods have spin only where it found one. Free molecules and solids were relaxed in rev-vdW-DF2 too, in cells and meshes of their own, and each method has one cutoff for them and the slab. Atoms count as bonded within 1.22 times the sum of their covalent radii plus 0.1 Å, and hollows of different stacking aren't told apart. Wavenumbers are with the slab held still, so by the reduced mass the stretch of a bond to one of its atoms is too low, by up to about half where that atom is much the lighter.", "search": "The learned potential PET-MAD relaxed 112 starts, which were made by docking it at random sites. It then tried 96 changes to the lowest. Another learned potential relaxed 144 more starts. DFT relaxed 5 of the proposed structures.", "known_errors": ["Against 9 binding energies of H, O and small molecules on Ru, Rh and Ir, derived from measurements, the mean absolute error was 0.33 eV (29% of the mean size) in rev-vdW-DF2, 0.49 (43%) in r²SCAN+rVV10, 0.33 (29%) in optB88-vdW and 0.29 (25%) in RPBE. In rev-vdW-DF2, all of them were too strong. RPBE's error is mostly that of NH₃ and two alkanes, which it binds too weakly or not at all. In rev-vdW-DF2, 7 differences between them of over 0.2 eV (0.61 on average) were 25% off, and 100% had the right sign. So rev-vdW-DF2 missed our pass mark (0.2 eV and 25%, with differences under 50% off and 85% right in sign). Trends between faces are barely tested. No measured case had a halogen, a precursor or a large ligand, or was on Mo or a compound.", "In all 26 whole reactions that were checked against tabulated enthalpies (of metal halides, carbonyls and RuO₄), all four methods put the way from the gaseous precursor to the film too far uphill, by a mean 1.6 to 1.9 eV a molecule (47% to 57% of the mean size). Their spread doesn't show this error, and how it's shared among the steps is unknown.", "A random 75 early fragments were searched again, about three times as hard and from another seed. In rev-vdW-DF2 that found a state over 0.1 eV lower (3% of a mean formation energy) in 6 of them, by at most 0.8 eV. The larger ones among them had had about 50 to 65 starts on PET-MAD, where later ones have 112."], "formation_energy_eV": {"reaction": "Rh(solid) + 4 CH4(g) + 2 NH3(g) → Rh(Me-amd)* + 6.5 H2(g)", "rev-vdW-DF2": 4.47, "r²SCAN+rVV10": 4.84, "optB88-vdW": 4.28, "RPBE": 6.65, "range": "2.37 eV, 47% of their mean size (0.56 eV without RPBE)", "signs": "agree"}, "in_rev-vdW-DF2": {"bonded": "Rh to 4 Rh; N to 1 Rh (×2)", "bonds_to_the_slab_Å": {"Rh1–Rh(s)": [2.42, 2.46, 2.83, 3.09], "N6–Rh(s)": [2.06], "N12–Rh(s)": [2.13]}, "own_bonds_Å": {"C2–N6": 1.47, "N6–C7": 1.32, "C7–C8": 1.51, "Rh1–N12": 2.09, "C7–N12": 1.4, "N12–C13": 1.48}, "bader_charge_e": -0.09, "bader_charges_e": {"Rh1": 0.14, "C2": 0.31, "N6": -1.05, "C7": 0.94, "C8": 0.02, "N12": -0.96, "C13": 0.29}, "work_function_eV": {"clean": 5.43, "with_it": 3.77}, "d_band_centre_of_the_bonded_atoms_when_clean_eV": -1.77, "largest_move_of_a_slab_atom_Å": 0.15, "wavenumbers_cm-1": "36 56 93 97 116 132 166 181 191 234 241 259 279 362 395 435 503 525 606 785 933 993 1003 1068 1074 1090 1098 1120 1254 1351 1364 1382 1397 1406 1416 1421 1439 1453 1500 2885 2893 2940 2955 2964 2975 2982 3004 3089", "poses_and_their_eV_above_it_on_the_structures_mesh": [["Rh to 4 Rh; N to 1 Rh (×2)", 0.0], ["Rh to 3 Rh; N to 2 Rh; C to 1 Rh", 0.02], ["Rh to 3 Rh; N to 1 Rh (×2); C to 1 Rh", 0.1], ["Rh to 3 Rh; N to 2 Rh; C to 1 Rh; N to 1 Rh", 0.14]], "structure_Å": "Rh1 0.00 0.00 1.94; C2 -0.19 -4.40 2.92; H3 0.63 -4.83 2.32; H4 0.22 -4.11 3.90; H5 -0.95 -5.19 3.04; N6 -0.74 -3.25 2.20; C7 -1.40 -2.33 2.87; C8 -1.87 -2.57 4.28; H9 -2.97 -2.46 4.32; H10 -1.63 -3.57 4.63; H11 -1.44 -1.84 4.98; N12 -1.73 -1.12 2.27; C13 -2.73 -0.29 2.98; H14 -2.42 -0.07 4.01; H15 -2.84 0.66 2.44; H16 -3.72 -0.79 2.99; Rh(s) 0.89 -1.10 -0.03; Rh(s) -0.59 1.40 0.01; Rh(s) 2.10 1.27 0.06; Rh(s) -1.93 -1.04 0.15; Rh(s) -0.56 -3.36 0.15"}, "run_times": ["a search for a fragment's poses with the learned potential PET-MAD (80 atoms): 694 s on 16 vCPUs (AMD EPYC).", "relaxations with a learned potential, and not DFT (80 atoms): 17 s on one shared H100.", "rev-vdW-DF2 relaxation of a slab, 6 runs (64 to 80 atoms): 27 to 363 s each on 16 vCPUs (AMD EPYC, Intel Xeon).", "rev-vdW-DF2 single point on a slab, with a search for lower electronic states, 4 runs (64 to 80 atoms): 18 to 479 s each on 16 vCPUs (AMD EPYC, Intel Xeon).", "r²SCAN+rVV10 single point on a slab, with a search for lower electronic states, 2 runs (64 to 80 atoms): 101 to 241 s each on 16 vCPUs (AMD EPYC, Intel Xeon).", "optB88-vdW single point on a slab, with a search for lower electronic states, 2 runs (64 to 80 atoms): 40 to 51 s each on 16 vCPUs (AMD EPYC).", "RPBE single point on a slab, with a search for lower electronic states, 2 runs (64 to 80 atoms): 29 to 144 s each on 16 vCPUs (AMD EPYC, Intel Xeon).", "rev-vdW-DF2 force constants of an adsorbate by finite differences in the DFT code, 3 runs (80 atoms): 456 to 495 s each on 16 vCPUs (AMD EPYC)."]}